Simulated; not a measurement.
{"fragment": "Si2H6", "formula": "Si2H6", "covered_by": "I*, 7 in the cell, or 5.6 a nm²", "face": "tetragonal MoSi₂(112)", "about": "Part of a network of reactions for the thermal atomic layer deposition of MoSi2 on itself. The slab was cut from the crystal at rev-vdW-DF2's lattice (a = 3.215, c = 7.867 Å), and is 8.3 Å thick, with its lowest 57% of atoms held and Si outermost. In rev-vdW-DF2 it had the lowest surface energy of 19 endings of 9 low-index faces that aren't polar, each in its smallest cell, at chemical potentials midway between those of the film's equilibria with its two neighbouring solids. In rev-vdW-DF2's tests of this slab with Cl, CO and an adatom, a finer k-mesh than the energies' moved an energy of adsorption by up to 0.02 eV (1.8%), a wider cell (where the site was the same) by 0.03 eV (2.3%), and more held layers by 0.09 eV (7.4%), where the percentages are of those energies' mean size. Its outer atoms shift off their symmetric places, in patterns that lie within 0.02 eV a cell of one another. The film is taken to be this form of the crystal, though it may grow in another, or be amorphous.", "method": "Plane-wave PAW DFT in our DFT code. rev-vdW-DF2 made the structures and vibrations, from starts that learned potentials proposed, and r²SCAN+rVV10, optB88-vdW and RPBE are single points on those structures. optB88-vdW is close kin to rev-vdW-DF2, so their agreement shows little. RPBE has no dispersion, so it binds large fragments too weakly, to the slab and to each other. A star marks what is adsorbed. Energies are electronic, with no zero-point energy unless they say so. PET-MAD ran with D3 dispersion. The slab is Mo24Si60, with its lowest 48 atoms held, in a cell of 1.24 nm² by 30 Å, with a dipole correction. Its k-mesh is 2×2 shifted for structures and 3×3 for energies, which are extrapolated from a Gaussian smearing of 0.2 eV. Each energy had a search for lower electronic states. rev-vdW-DF2's also tested for a magnet, and the other methods have spin only where it found one. In a bond or a structure the slab's atoms are marked (s) and the layer's (l), and z is from the slab's highest atom under the layer alone. Atoms count as bonded within 1.22 times the sum of their covalent radii plus 0.1 Å, and hollows of different stacking aren't told apart. Wavenumbers are with the slab held still, so by the reduced mass the stretch of a bond to one of its atoms is too low, by up to about half where that atom is much the lighter. The layer is held still too, so the stretch of a heavy atom's bond to one of its light atoms can be several times too low. The layer's copies are spectators, and whatever the equation names is added to them. Every structure has that same count, which stay whole on the slab but are arranged anew, and its energy is taken against the layer alone, as its own search arranged it, which needn't be the lowest way. What is added can squeeze the spectators into the rest of a small cell, which can cost more than on a wide face at this coverage. Only a metal atom that is added, bare or in a complex, may bond to spectators, and not if one of its ligands is their like. Any other bond to one counts as another species, and so as another step. Whether such a layer would form, or last at a process's temperature, isn't tested here.", "the_layer_alone_in_rev-vdW-DF2": {"copies_by_their_bonds": {"I to 1 Si": 6, "I to 1 Mo and 2 Si": 1}, "it_rebuilds_the_face": "It moves atoms of the slab by up to about 1.0 Å."}, "known_errors": ["Against 9 binding energies of H, O and small molecules on Ru, Rh and Ir, derived from measurements, the mean absolute error was 0.33 eV (29% of the mean size) in rev-vdW-DF2, 0.49 (43%) in r²SCAN+rVV10, 0.33 (29%) in optB88-vdW and 0.29 (25%) in RPBE. In rev-vdW-DF2, all of them were too strong. RPBE's error is mostly that of NH₃ and two alkanes, which it binds too weakly or not at all. In rev-vdW-DF2, 7 differences between them of over 0.2 eV (0.61 on average) were 25% off, and 100% had the right sign. So rev-vdW-DF2 missed our pass mark (0.2 eV and 25%, with differences under 50% off and 85% right in sign). Trends between faces are barely tested. No measured case had a halogen, a precursor or a large ligand, or was on Mo or a compound.", "That check is of clean faces. Among spectators only two values were checked, water's binding among O on Ru and CO's barrier to burning among O on Rh (with 0.44 of a layer, against the measured 0.5), and the mean absolute error was 0.18 eV (20% of the mean size) in rev-vdW-DF2, 0.33 (37%) in r²SCAN+rVV10, 0.18 (21%) in optB88-vdW and 0.27 (30%) in RPBE. These are too few for a pass.", "A lower arrangement may exist. A fragment that is no step's reactant has seldom had such a start.", "Of 161 random states and tops on covered faces, a search twice as long from another seed found one lower by over 0.1 eV for 29 (18%), by 1.12 eV at most, and only a higher one for 25. It found one for 1 of the 2 that had none.", "In 14 random cases with no spin in the narrower cells, VASP's r²SCAN+rVV10 gave the saddles' heights over their two ends within 0.008 eV of this program's on average (1.0% of their mean size), and 0.04 eV at worst."], "search": "The learned potential PET-MAD relaxed 112 starts, and then 64 changes to the lowest. The starts brought the free molecule down onto the layer or into a hole in it, or took its poses from the clean face, so a lower form may lie behind a barrier. Some were set aside, as one of the slab's atoms left its site (6 starts). Another learned potential relaxed the lowest again. DFT relaxed 6 of the proposed structures.", "reaction": "Si2H6(g) → Si2H6*", "its_energy_eV": {"covered": {"rev-vdW-DF2": -0.34, "r²SCAN+rVV10": -0.37, "optB88-vdW": -0.46, "RPBE": 0.3, "range": "0.76 eV, 207% of their mean size (0.12 eV without RPBE)", "signs": "differ, but only by RPBE's"}, "clean": {"rev-vdW-DF2": -0.39, "r²SCAN+rVV10": -0.38, "optB88-vdW": -0.46, "RPBE": 0.21}}, "rise_from_the_clean_face_eV": {"rev-vdW-DF2": 0.05, "r²SCAN+rVV10": 0.01, "optB88-vdW": 0.0, "RPBE": 0.1, "range": "0.10 eV, of values near zero (0.05 eV without RPBE)", "signs": "too near zero to tell"}, "in_rev-vdW-DF2": {"bonded": "it lies clear of the slab", "bonded_on_the_clean_face": "no bond to the slab", "bonds_to_the_slab_Å": "none, and the nearest contact is 3.94 Å", "own_bonds_Å": {"Si1–H2": 1.5, "Si1–H3": 1.49, "Si1–H4": 1.5, "Si1–Si5": 2.35, "Si5–H6": 1.49, "Si5–H7": 1.5, "Si5–H8": 1.5}, "bader_charge_e": -0.03, "bader_charges_e": {"Si1": 1.91, "H2": -0.65, "H3": -0.64, "H4": -0.65, "Si5": 1.96, "H6": -0.65, "H7": -0.65, "H8": -0.65}, "work_function_eV": {"the_layer_alone": 5.22, "with_it": 5.24}, "wavenumbers_cm-1": "43 46 53 77 86 111 252 370 377 415 606 608 808 885 896 909 918 926 2135 2141 2143 2150 2153 2163", "to_the_nearest_spectators_Å": ["H2–I(l) 3.96", "Si5–I(l) 3.96", "Si1–I(l) 3.96"], "structure_Å": "Si1 0.00 0.00 4.93; H2 -1.38 0.16 4.36; H3 -0.10 -0.06 6.41; H4 0.55 -1.30 4.43; Si5 1.39 1.79 4.30; H6 1.52 1.89 2.82; H7 2.74 1.61 4.90; H8 0.81 3.07 4.82; I(l) -4.66 -0.45 2.25; I(l) 3.50 -0.93 2.35; I(l) -0.15 -0.63 1.02"}, "notes_on_the_results": {"doubts": ["Si2H6*, with the layer, moves an atom of the slab by about 0.99 Å, so it doesn't simply lie on the face as that was cut."]}, "run_times": ["a search for a fragment's layers with the learned potential PET-MAD (102 atoms): 2,400 s on 16 vCPUs (AMD EPYC).", "anneals by molecular dynamics, and relaxations with a learned potential, and not DFT (91 atoms): 99 s on one shared H100.", "relaxations with a learned potential, and not DFT, 2 runs (91 to 99 atoms): 2 s each on one shared H100.", "rev-vdW-DF2 relaxation of a slab in our DFT code, 10 runs (91 to 99 atoms): 82 to 492 s each on 16 vCPUs (AMD EPYC, Intel Xeon).", "rev-vdW-DF2 single point on a slab in our DFT code, with a search for lower electronic states, 4 runs (91 to 99 atoms): 71 to 595 s each on 16 vCPUs (AMD EPYC, Intel Xeon).", "a search for a fragment's poses with the learned potential PET-MAD (92 atoms): 175 s on 16 vCPUs (AMD EPYC).", "a search for a fragment's poses among spectators with the learned potential PET-MAD (99 atoms): 629 s on 16 vCPUs (Intel Xeon).", "r²SCAN+rVV10 single point on a slab in our DFT code, with a search for lower electronic states, 2 runs (91 to 99 atoms): 212 to 468 s each on 16 vCPUs (Intel Xeon).", "optB88-vdW single point on a slab in our DFT code, with a search for lower electronic states, 2 runs (91 to 99 atoms): 59 to 146 s each on 16 vCPUs (AMD EPYC, Intel Xeon).", "RPBE single point on a slab in our DFT code, with a search for lower electronic states, 2 runs (91 to 99 atoms): 103 to 129 s each on 16 vCPUs (Intel Xeon).", "rev-vdW-DF2 force constants of an adsorbate by finite differences in our DFT code, 2 runs (99 atoms): 492 to 768 s each on 16 vCPUs (AMD EPYC, Intel Xeon)."]}